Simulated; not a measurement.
{"title": "On NiCl₂(10-14), one Ni atom takes 2 OiPr in exchange for the surface's halide", "sort": "ligand exchange", "process": "A model of a step in thermal atomic layer etching. Materials and reagents are varied systematically, so this pair needn't be a known or workable etch.", "surface": "NiCl₂(10-14). The reacting atom is one of the top Ni atoms, chosen for its low coordination. It starts with 5 Cl as neighbours, of which no Cl is terminal.", "notation": "Each energy is that of its equation's right side less the left, so it's negative where energy is released. What isn't in square brackets is a gas. OiPr is isopropoxide.", "series": [{"series": "On chlorides, heavier halides and chlorinated surfaces, a metal atom takes 2 OiPr in exchange for the surface's halide", "what_changes": "the surface", "here": "NiCl₂(10-14)"}, {"series": "On the (10-14) face of a dichloride of the CdCl₂ type, a metal atom takes 2 OiPr in exchange for the surface's halide", "what_changes": "the compound", "here": "NiCl₂"}, {"series": "On NiCl₂(10-14), one Ni atom takes 2 of an anionic ligand in exchange for the surface's halide", "what_changes": "the ligand", "here": "OiPr"}, {"series": "On NiCl₂(10-14), one Ni atom takes one OiPr after another", "what_changes": "their number", "here": 2}, {"series": "On chlorides, heavier halides and chlorinated surfaces, a metal atom takes as many OiPr as its valence", "what_changes": "the surface", "here": "NiCl₂(10-14)"}], "method": {"slab": "The slab was cut from the crystal, at r²SCAN+rVV10's lattice, as a stoichiometric and nonpolar one whose ending the learned potential PET-MAD chose. Both its sides were relaxed in r²SCAN+rVV10 before its lowest atoms were held. Its ions start in high spin, all parallel. The searches for lower electronic states keep that order, and no Hubbard U is used. For this record DFT relaxed all but the 18 held atoms of the slab's 72 (Ni₂₄Cl₄₈), in a periodic cell of 12.48 by 12.48 Å at 112° (1.44 nm²) that is 27.5 Å high.", "dft": "Plane-wave PAW DFT in our DFT code, with a cutoff of 570 eV (around which the plane waves fade out), the Γ point alone, Gaussian smearing of 0.02 eV and a dipole correction. Each gas is one molecule in a box, at the same cutoff. Structures were converged on r²SCAN+rVV10's own forces, to 0.03 eV/Å unless a doubt says otherwise, by our optimiser, in which a learned potential only chooses the next point. Each energy is then a single point with a search for lower electronic states, magnetic ones included. The values in HSE06-D3(BJ), rev-vdW-DF2, RPBE and ωB97M-V are such single points on r²SCAN+rVV10's structures, and not those methods' own minima or saddles. RPBE has no dispersion term, so can put a state that dispersion binds, as it does a large adsorbed molecule, far too high.", "search": "Each changed surface was searched with the potential PET-MAD-S 1.6, learned from r²SCAN without spin, with D3(BJ) added, in 144 to 528 relaxations from random starts, short hot dynamics, ligands placed anew and hops of anions. That potential was shown Mg in place of Ni, and Zn for the reacting atom. The lowest forms were then annealed and ranked again by a second learned potential, for further starts. Only forms in which every ligand is whole and bonded to the reacting atom, and no other metal atom has moved by over 1.6 Å, were counted. Those counts include a deeper search, from new starts and with more moves of anions, for the surface with 2 OiPr on its Ni atom and 2 Cl fewer and the surface without its Ni atom and 2 Cl. The vacancy was also searched without the limit on moves, which gained 0.1 eV at most. Molecules' shapes and spins were searched with the learned potential OrbMol-v2. DFT relaxed the lowest one or few of each, and its own lowest is given. A lower form may exist.", "crystal": "The bulk crystal is NiCl₂ in the space group R-3m, relaxed in r²SCAN+rVV10, with a 7×7×7 mesh of k-points. It starts as a ferromagnet, and its largest moment in μB ends at 1.7 in HSE06-D3(BJ), 1.5 in RPBE, 1.4 in rev-vdW-DF2, 1.6 in r²SCAN+rVV10 and 1.7 in ωB97M-V."}, "known_errors": ["This sort missed our check against the temperatures at which chlorosilanes and TiCl₄ begin to etch fluoride powders, which tests only an order. Over 17 cases, the energy of an atom's whole removal from one flat face in r²SCAN+rVV10 put 28 of 38 like pairs (74%) in the measured order, where the mark was 75% and chance gives 50%. Those cases rest on seven slabs, and no other ligand or sort of surface was tested.", "A search with twice the effort and another seed led DFT to a form of one of the changed surfaces over 0.1 eV lower in 11 of 46 repeated cases (by up to 1.33 eV). Those repeats were made without any deeper search. On halides, slabs with 1.5 to 2.1 times the atoms changed 12 cases' energies by 0.076 eV on average (2.1% of their mean size), and by at most 0.22. VASP, on the same structures and where it found the same total moments, changed 26 cases' energies by 0.035 eV on average (1.3% of their mean size), and by at most 0.18. A finer k-mesh changed 24 cases' energies by 0.007 eV on average (0.2% of their mean size), and by at most 0.08.", "With two or more ligands on the atom, one search alone can miss a far lower form. ", "Molecules and crystals passed our check of the changes between like cases, against measured or tabulated enthalpies, which include the vibrations that these energies lack. r²SCAN+rVV10's mean errors, with their shares of the enthalpies' mean size, were 0.17 eV (5%) for 19 sublimations of halides, 0.10 eV (9%) for 13 gaseous dimers and adducts, 0.31 eV (33%) for 9 gas reactions that each exchange two to four F for Cl (half of it from InF₃ alone) and 0.33 eV (35%) for 4 reactions that form gaseous acetylacetonates. In the first two groups its values mostly lie above the enthalpies. On r²SCAN+rVV10's structures the four shares were 4, 8, 50 and 52% in HSE06-D3(BJ); 11, 10, 39 and 46% in rev-vdW-DF2; 43, 42, 41 and 53% in RPBE; 4, 5, 35 and 24% in ωB97M-V.", "Energies are electronic ones, extrapolated to no smearing, with no zero-point, thermal or entropy terms and no spin–orbit coupling. They hold for this slab and coverage, and the slab's size wasn't varied for this case.", "These are differences between minima. No barrier was calculated, nor any decomposition of the ligands, and each gas is the one written molecule, though some would condense or form larger ones."], "values": [{"quantity": "energy to take up the last ligand from its acid", "definition": "[the surface with 1 OiPr on its Ni atom and 1 Cl fewer] + iPrOH → [the surface with 2 OiPr on its Ni atom and 2 Cl fewer] + HCl", "eV": {"r²SCAN+rVV10": 0.72, "HSE06-D3(BJ)": 0.8, "rev-vdW-DF2": 0.7, "RPBE": 1.19, "ωB97M-V": 0.63}, "agreement": "The 4 methods with dispersion agree on the sign, and span 0.17 eV, or 24% of r²SCAN+rVV10's value. RPBE, without dispersion, has the same sign as r²SCAN+rVV10."}, {"quantity": "energy for the atom to leave with its ligands", "definition": "[the surface with 2 OiPr on its Ni atom and 2 Cl fewer] → [the surface without its Ni atom and 2 Cl] + Ni(OiPr)₂", "eV": {"r²SCAN+rVV10": 3.55, "HSE06-D3(BJ)": 3.35, "rev-vdW-DF2": 2.51, "RPBE": 0.11, "ωB97M-V": 3.92}, "agreement": "The 4 methods with dispersion agree on the sign, and span 1.41 eV, or 40% of r²SCAN+rVV10's value. RPBE, without dispersion, has the same sign as r²SCAN+rVV10."}, {"quantity": "energy for the atom to leave as its plain halide", "definition": "[the starting surface] → [the surface without its Ni atom and 2 Cl] + NiCl₂", "eV": {"r²SCAN+rVV10": 3.42, "HSE06-D3(BJ)": 3.31, "rev-vdW-DF2": 2.75, "RPBE": 1.39, "ωB97M-V": 3.47}, "agreement": "The 4 methods with dispersion agree on the sign, and span 0.72 eV, or 21% of r²SCAN+rVV10's value. RPBE, without dispersion, has the same sign as r²SCAN+rVV10."}, {"quantity": "energy of the whole removal from this site", "definition": "[the starting surface] + 2 iPrOH → [the surface without its Ni atom and 2 Cl] + Ni(OiPr)₂ + 2 HCl", "eV": {"r²SCAN+rVV10": 4.75, "HSE06-D3(BJ)": 4.79, "rev-vdW-DF2": 3.8, "RPBE": 2.66, "ωB97M-V": 4.98}, "agreement": "The 4 methods with dispersion agree on the sign, and span 1.18 eV, or 25% of r²SCAN+rVV10's value. RPBE, without dispersion, has the same sign as r²SCAN+rVV10."}, {"quantity": "energy of the whole removal from the bulk crystal", "definition": "[one Ni atom's share of the bulk crystal] + 2 iPrOH → Ni(OiPr)₂ + 2 HCl", "eV": {"r²SCAN+rVV10": 3.94, "HSE06-D3(BJ)": 4.05, "rev-vdW-DF2": 3.08, "RPBE": 2.16, "ωB97M-V": 4.13}, "agreement": "The 4 methods with dispersion agree on the sign, and span 1.05 eV, or 27% of r²SCAN+rVV10's value. RPBE, without dispersion, has the same sign as r²SCAN+rVV10."}], "notes": ["HSE06-D3(BJ)'s values are less sure, since the program warned of the surface with 1 OiPr on its Ni atom and 1 Cl fewer and the surface with 2 OiPr on its Ni atom and 2 Cl fewer (dispersion reference change).", "D3's coefficients for Ni switch near these structures, by a step of about 0.05 eV for each such atom, so HSE06-D3(BJ)'s values, and any that build on them, are less sure."], "states": {"about": "All of these are r²SCAN+rVV10's, unless a key names another method. An atom's number is its place in the cell, and a bonded neighbour is any atom within about 1.3 times the sum of the covalent radii. Atoms' moments are Hirshfeld's. A slab's gap and edges are those of the whole thin slab at its k-points, surface states and underside included, so they aren't the material's own. Where a molecule has no bound empty level, its LUMO is a state of its box. The dipole is the whole cell's, and is positive where its positive end is on top. Numbers differ from state to state. Positions are those of the reacting atom, its ligands and their bonded neighbours, or of the atoms around a vacancy, with the vacuum along +z.", "each": [{"state": "the starting surface", "formula": "Ni₂₄Cl₄₈", "bonded_neighbours_Å": {"Ni23": "Cl61 2.30, Cl66 2.30, Cl48 2.32, Cl58 2.41, Cl57 2.41"}, "bonds_that_tie_it_to_the_surface_Å": {"Ni23": [2.3, 2.3, 2.32, 2.41, 2.41]}, "bader_charges_e": {"Ni23": 1.11}, "moments_muB": {"cell": 48.0, "Ni23": 1.62, "sizes on the other Ni": "1.59 to 1.62"}, "gap_eV": {"r²SCAN+rVV10": 1.77, "HSE06-D3(BJ)": 3.66}, "band_edges_from_the_vacuum_eV": {"r²SCAN+rVV10": {"highest_filled": -6.74, "lowest_empty": -4.97}, "HSE06-D3(BJ)": {"highest_filled": -7.54, "lowest_empty": -3.88}}, "dipole_e_Å": 0.0, "positions_Å": "Ni23 9.66 1.98 13.49; Cl48 9.74 2.10 11.17; Cl57 9.17 4.34 13.56; Cl58 12.03 2.41 13.56; Cl61 10.26 -0.20 13.86; Cl66 7.41 1.73 13.87"}, {"state": "the surface with 1 OiPr on its Ni atom and 1 Cl fewer", "formula": "Ni₂₄C₃H₇OCl₄₇", "other_starts_relaxed_by_dft_lie_higher_by_eV": [0.0, 0.19, 0.2, 0.25], "bonded_neighbours_Å": {"Ni23": "O72 2.08, Cl60 2.30, Cl48 2.30, Cl65 2.34, Cl57 2.51"}, "bonds_that_tie_it_to_the_surface_Å": {"Ni23": [2.3, 2.3, 2.34, 2.51]}, "ligands'_bonds_to_metal_atoms_Å": ["OiPr: O72–Ni19 2.13, O72–Ni23 2.08, O72–Ni24 2.08"], "rise_from_its_starting_place_Å": -0.08, "bader_charges_e": {"Ni23": 1.15, "O72": -1.14, "sum over the ligands": -0.56}, "moments_muB": {"cell": 48.0, "Ni23": 1.62, "O72": 0.17, "sizes on the other Ni": "1.59 to 1.63"}, "gap_eV": {"r²SCAN+rVV10": 1.71, "HSE06-D3(BJ)": 3.59}, "dipole_e_Å": 0.33}, {"state": "the surface with 2 OiPr on its Ni atom and 2 Cl fewer", "formula": "Ni₂₄C₆H₁₄O₂Cl₄₆", "other_starts_relaxed_by_dft_lie_higher_by_eV": [0.0, 0.0, 0.07], "bonded_neighbours_Å": {"Ni23": "O82 1.99, O71 2.12, Cl48 2.32, Cl60 2.34, Cl57 2.46"}, "bonds_that_tie_it_to_the_surface_Å": {"Ni23": [2.32, 2.34, 2.46]}, "ligands'_bonds_to_metal_atoms_Å": ["OiPr: O71–Ni19 2.12, O71–Ni23 2.12, O71–Ni24 2.07", "OiPr: O82–Ni22 1.97, O82–Ni23 1.99"], "rise_from_its_starting_place_Å": 0.04, "bader_charges_e": {"Ni23": 1.19, "O71": -1.14, "O82": -1.15, "sum over the ligands": -1.16}, "moments_muB": {"cell": 48.0, "Ni23": 1.65, "O71": 0.16, "sizes on the other Ni": "1.58 to 1.64"}, "gap_eV": {"r²SCAN+rVV10": 1.58, "HSE06-D3(BJ)": 3.53}, "band_edges_from_the_vacuum_eV": {"r²SCAN+rVV10": {"highest_filled": -6.0, "lowest_empty": -4.43}, "HSE06-D3(BJ)": {"highest_filled": -6.92, "lowest_empty": -3.39}}, "dipole_e_Å": 0.53, "positions_Å": "Ni19 12.06 2.48 11.30; Ni22 6.93 3.83 13.53; Ni23 9.69 2.05 13.52; Ni24 12.39 0.11 13.40; Cl48 9.71 2.10 11.20; Cl57 9.21 4.46 13.46; Cl60 10.14 -0.23 13.75; O71 11.80 2.10 13.37; C72 12.52 2.65 14.52; C73 12.54 1.61 15.65; C74 11.89 3.91 15.05; H75 13.54 2.85 14.19; H76 12.97 0.64 15.37; H77 11.53 1.44 16.03; H78 13.16 1.98 16.46; H79 10.91 3.71 15.50; H80 11.76 4.66 14.27; H81 12.53 4.34 15.82; O82 7.79 2.16 14.11; C83 7.37 1.13 15.03; C84 8.23 1.23 16.28; C85 5.91 1.25 15.39; H86 7.55 0.17 14.54; H87 8.07 2.20 16.77; H88 7.99 0.44 16.99; H89 9.29 1.14 16.04; H90 5.27 1.20 14.50; H91 5.63 0.42 16.04; H92 5.71 2.18 15.92"}, {"state": "iPrOH", "formula": "C₃H₈O", "bonded_neighbours_Å": {"H1": "O2 0.96"}, "bader_charges_e": {"H1": 0.55, "O2": -1.11}}, {"state": "HCl", "formula": "HCl", "bonded_neighbours_Å": {"H1": "Cl2 1.28"}, "bader_charges_e": {"H1": 0.29, "Cl2": -0.29}}, {"state": "the surface without its Ni atom and 2 Cl", "formula": "Ni₂₃Cl₄₆", "other_starts_relaxed_by_dft_lie_higher_by_eV": [0.0, 1.11], "bonded_neighbours_Å": {"Cl47": "Ni19 2.32, Ni16 2.32", "Cl57": "Ni23 2.20, Ni19 2.41", "Cl56": "Ni22 2.20, Ni16 2.41", "Ni23": "Cl57 2.20, Cl59 2.24, Cl60 2.29, Cl58 2.30", "Ni22": "Cl56 2.20, Cl63 2.24, Cl54 2.29, Cl45 2.29", "Cl59": "Ni23 2.24, Ni17 2.34", "Ni21": "Cl52 2.36, Cl53 2.37, Cl55 2.38, Cl58 2.40, Cl33 2.40, Cl60 2.44", "Ni17": "Cl61 2.29, Cl33 2.32, Cl59 2.34, Cl48 2.39, Cl60 2.41"}, "moments_muB": {"cell": 46.0, "sizes on the other Ni": "1.59 to 1.64"}, "gap_eV": {"r²SCAN+rVV10": 1.41, "HSE06-D3(BJ)": 3.27}, "dipole_e_Å": 0.2, "positions_Å": "Ni17 15.47 -1.84 13.50; Ni21 15.00 0.59 11.11; Ni22 6.77 4.25 13.47; Ni23 12.85 0.17 13.47; Cl47 9.73 2.09 11.12; Cl56 8.97 4.28 13.61; Cl57 12.05 2.21 13.61; Cl59 13.18 -2.00 13.97"}, {"state": "Ni(OiPr)₂", "formula": "NiC₆H₁₄O₂", "other_starts_relaxed_by_dft_lie_higher_by_eV": [0.01, 0.45, 0.54], "bonded_neighbours_Å": {"Ni1": "O2 1.70, O13 1.70"}, "bader_charges_e": {"Ni1": 1.01, "O2": -1.12, "O13": -1.12}, "moments_muB": {"molecule": 2.0, "Ni1": 1.41, "O2": 0.25, "O13": 0.25}, "homo_lumo_gap_eV": {"r²SCAN+rVV10": 2.02, "HSE06-D3(BJ)": 4.05}, "positions_Å": "Ni1 9.75 9.75 10.10; O2 9.32 11.12 9.19; C3 8.47 11.55 8.16; C4 7.14 10.82 8.23; C5 9.17 11.34 6.82; H6 8.31 12.63 8.31; H7 7.29 9.75 8.07; H8 6.68 10.97 9.21; H9 6.45 11.19 7.47; H10 10.13 11.85 6.81; H11 8.56 11.73 6.00; H12 9.33 10.28 6.65; O13 10.23 8.38 10.98; C14 11.33 7.80 11.65; C15 11.70 6.50 10.96; C16 12.49 8.78 11.70; H17 11.00 7.58 12.67; H18 12.51 6.00 11.50; H19 12.03 6.70 9.94; H20 10.85 5.83 10.92; H21 12.82 9.01 10.68; H22 13.33 8.36 12.25; H23 12.18 9.71 12.18"}, {"state": "NiCl₂", "formula": "NiCl₂", "bonded_neighbours_Å": {"Ni1": "Cl3 2.04, Cl2 2.04"}, "bader_charges_e": {"Ni1": 0.99, "Cl3": -0.49}, "moments_muB": {"molecule": 2.0, "Ni1": 1.55, "Cl2": 0.22, "Cl3": 0.22}}]}, "run_times": ["r²SCAN+rVV10 relaxation in our DFT code, with the learned potential PET-MAD choosing the steps, 16 runs (69 to 92 atoms): 149 to 752 s each on 16 vCPUs (AMD EPYC, Intel Xeon).", "r²SCAN+rVV10 single point in our DFT code, with a search for lower electronic states, 16 runs (69 to 92 atoms): 85 to 375 s each on 16 vCPUs (AMD EPYC, Intel Xeon).", "search for low forms with the learned potential PET-MAD and D3(BJ), 5 runs (69 to 92 atoms): 418 to 3,478 s each on 16 vCPUs (AMD EPYC, Intel Xeon).", "search for low forms with the learned potential PET-MAD and D3(BJ), 3 runs (69 to 72 atoms): 618 to 865 s each on 32 vCPUs (AMD EPYC, Intel Xeon).", "rev-vdW-DF2 single point in our DFT code, with a search for lower electronic states, 5 runs (69 to 92 atoms): 80 to 130 s each on 16 vCPUs (AMD EPYC).", "RPBE single point in our DFT code, with a search for lower electronic states, 5 runs (69 to 92 atoms): 42 to 88 s each on 16 vCPUs (AMD EPYC, Intel Xeon).", "HSE06-D3(BJ) single point in our DFT code, with a search for lower electronic states, 3 runs (69 to 72 atoms): 21 to 25 s each on one H200.", "ωB97M-V single point in our DFT code, with a search for lower electronic states, 3 runs (69 to 72 atoms): 49 to 63 s each on one H200.", "anneals by molecular dynamics, and relaxations with a learned potential, and not DFT, 4 runs (69 to 92 atoms): 87 to 261 s each on one shared H100.", "HSE06-D3(BJ) single point in our DFT code, with a search for lower electronic states, 2 runs (82 to 92 atoms): 1,165 to 1,249 s each on 16 vCPUs (Intel Xeon).", "ωB97M-V single point in our DFT code, with a search for lower electronic states, 2 runs (82 to 92 atoms): 2,091 to 3,590 s each on 16 vCPUs (Intel Xeon).", "search for a molecule's low forms with the learned potential OrbMol-v2, 4 runs (2 to 23 atoms): 9 to 175 s each on 8 vCPUs (AMD EPYC).", "r²SCAN+rVV10 relaxation of a molecule in our DFT code, with the learned potential OrbMol-v2 choosing the steps, 7 runs (2 to 23 atoms): 13 to 1,818 s each on 16 vCPUs (AMD EPYC, Intel Xeon).", "r²SCAN+rVV10 single point of a molecule in our DFT code, with a search for lower electronic states, 3 runs (2 to 12 atoms): 37 to 88 s each on 8 vCPUs (AMD EPYC).", "rev-vdW-DF2 single point of a molecule in our DFT code, with a search for lower electronic states, 3 runs (2 to 12 atoms): 21 to 54 s each on 8 vCPUs (AMD EPYC).", "RPBE single point of a molecule in our DFT code, with a search for lower electronic states, 3 runs (2 to 12 atoms): 9 to 25 s each on 8 vCPUs (AMD EPYC).", "HSE06-D3(BJ) single point of a molecule in our DFT code, with a search for lower electronic states, 2 runs (2 to 12 atoms): 17 to 32 s each on 8 vCPUs (AMD EPYC).", "a run of our DFT code that needed more memory (12 atoms): 41 s on 8 vCPUs (AMD EPYC).", "ωB97M-V single point of a molecule in our DFT code, with a search for lower electronic states, 2 runs (3 to 12 atoms): 16 to 22 s each on one H200.", "ωB97M-V single point of a molecule in our DFT code, with a search for lower electronic states (2 atoms): 60 s on 8 vCPUs (AMD EPYC).", "r²SCAN+rVV10 single point of a molecule in our DFT code, with a search for lower electronic states, 4 runs (23 atoms): 96 to 418 s each on 16 vCPUs (AMD EPYC, Intel Xeon).", "rev-vdW-DF2 single point of a molecule in our DFT code, with a search for lower electronic states (23 atoms): 134 s on 16 vCPUs (Intel Xeon).", "RPBE single point of a molecule in our DFT code, with a search for lower electronic states (23 atoms): 93 s on 16 vCPUs (Intel Xeon).", "HSE06-D3(BJ) single point of a molecule in our DFT code, with a search for lower electronic states (23 atoms): 206 s on 16 vCPUs (Intel Xeon 6975P-C).", "a run of our DFT code that needed more memory (23 atoms): 98 s on 16 vCPUs (AMD EPYC).", "ωB97M-V single point of a molecule in our DFT code, with a search for lower electronic states (23 atoms): 301 s on 32 vCPUs (AMD EPYC).", "HSE06-D3(BJ) single point of a molecule in our DFT code, with a search for lower electronic states (3 atoms): 13 s on one H200.", "r²SCAN+rVV10 single point of the bulk crystal in our DFT code, with a search for lower electronic states (3 atoms): 4 s on 16 vCPUs (AMD EPYC).", "rev-vdW-DF2 single point of the bulk crystal in our DFT code, with a search for lower electronic states (3 atoms): 5 s on 16 vCPUs (AMD EPYC).", "RPBE single point of the bulk crystal in our DFT code, with a search for lower electronic states (3 atoms): 4 s on 16 vCPUs (AMD EPYC).", "HSE06-D3(BJ) single point of the bulk crystal in our DFT code, with a search for lower electronic states (3 atoms): 46 s on 16 vCPUs (AMD EPYC).", "ωB97M-V single point of the bulk crystal in our DFT code, with a search for lower electronic states (3 atoms): 14 s on one H200."]}